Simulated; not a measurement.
{"formula": "Ni2RhPtSi2", "space_group": "P4mm", "property": "orbital make-up of the electronic states", "method": {"name": "r²SCAN, with Löwdin's projections of the states", "program": "our DFT code", "known_error": "In our tests on 61 crystals, our DFT code and VASP agreed within 0.05 eV on a centre and 1 point on a share nine times in ten, but another choice of orbitals often changes a share by 10 to 60% of itself, and typically moves a centre by 0.1 eV, or by 0.3 for an early metal's d and 0.7 for a metal's p."}, "notes": ["Our DFT code projects the states on free atoms' orbitals, made orthogonal by Löwdin's method, and our own script averages over energy, so counts and shares are approximate.", "A shell's centre is the mean energy of the middle 80% of its filled states, over all its element's atoms, and its marks are the means around their 10% and 90% points. Its count includes its share of the bonds, so a formally empty shell has one too.", "Energies are from the Fermi level, and states are counted down to −12 eV, or −17 for Si 3p. A shell may have gaps between its marks, so its centre is a mean and needn't be a level. Weight in a distant band can pull a mark far out, and the centre too.", "Densities of states are of both spins, and are converged to about 5%, except beside narrow peaks and in dips. Those at the Fermi level are averaged over about 0.1 eV, so beside a steep edge they take in its tail.", "The rest of the states lies in shells that aren't named, such as most elements' outer s, or in no orbital, as between the atoms. Most metals' empty p shells aren't projected on, so their neighbours' counts and shares take in part of that weight.", "These states are calculated without spin–orbit coupling, which would split Pt 5d."], "values": {"filled_shells": {"Ni 3d": {"electrons_per_atom": 8.9, "centre_eV": -2.22, "lower_mark_eV": -4.4, "upper_mark_eV": -0.8}, "Rh 4d": {"electrons_per_atom": 8.5, "centre_eV": -2.61, "lower_mark_eV": -5.4, "upper_mark_eV": -0.7}, "Pt 5d": {"electrons_per_atom": 9.0, "centre_eV": -4.0, "lower_mark_eV": -6.5, "upper_mark_eV": -1.5}, "Si 3p": {"electrons_per_atom": 2.9, "centre_eV": -4.83, "lower_mark_eV": -7.3, "upper_mark_eV": -1.7}}, "states_at_the_fermi_level_per_eV_per_atom": 0.35, "mean_states_per_eV_per_atom_in_ranges_from_the_fermi_level": {"−1.5 to 0 eV": 1.16, "−0.3 to 0 eV": 0.43, "0 to 0.3 eV": 0.31, "0 to 1.5 eV": 0.19}, "shares_at_the_fermi_level_percent": {"Ni 3d": 46, "Rh 4d": 20, "Si 3p": 19, "Pt 5d": 6, "the rest": 9}, "states_at_the_fermi_level_per_eV_per_atom_of_its_element": {"Ni 3d": 0.48, "Rh 4d": 0.42, "Pt 5d": 0.13, "Si 3p": 0.2}}, "structure": {"cell": {"a": 3.499, "c": 6.042}, "sites": [["Ni", "2c", 0.5, 0, 0], ["Rh", "1a", 0, 0, 0.3617], ["Pt", "1b", 0.5, 0.5, 0.6391], ["Si", "1a", 0, 0, 0.7497], ["Si", "1b", 0.5, 0.5, 0.2473]], "relaxed_in": "r²SCAN", "starting_structure": "a calculated one from the Open Quantum Materials Database"}, "ground_state": {"method": "r²SCAN", "program": "our DFT code", "energy_above_hull_meV_per_atom": 0, "magnetic_order": "none"}, "notes_on_the_results": {"notes": ["Within 1.5 eV of the Fermi level the density of states, per eV and atom and averaged over about 0.1 eV, is highest (2.09) at −1.15 eV. It stays above half of that from −1.98 to −0.63 eV, which reaches beyond those 1.5 eV. Within 1.5 eV of the Fermi level it is lowest (0.098) at +0.70 eV."]}, "run_times": {"this_property": ["Our DFT code, r²SCAN single point with density of states (6 atoms, 600 k-points, 3,971-point k-mesh for the density of states): 40 s on 4 vCPUs (AMD EPYC)."]}}